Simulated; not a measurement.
{"formula": "Hf3Au4Ge2", "space_group": "P-62m", "property": "Mössbauer parameters", "of": {"nucleus": "197Au"}, "method": {"name": "r²SCAN", "program": "dft", "known_error": "Those of linear gold(I) were 11 to 38% too small, and those of square-planar gold(III) up to 1.9 mm/s off, most of all where the measured one is near zero."}, "notes": ["Spin–orbit coupling is left out, which can move the gradients at and beside Hf and Au. In our tests it moved some heavy elements' by next to nothing, and Bi's in Bi₂Se₃ by over half.", "The line was fitted to shifts from −1.47 to +2.45 mm/s, so one outside that range may be further off."], "caution": "Some of these results are doubtful; see the notes after them.", "values": {"sites": {"Au1": {"isomer_shift_mm_per_s": null, "quadrupole_splitting_mm_per_s": 0.08, "Vzz_1e21_V_per_m2": 0.8, "asymmetry": 0, "Vzz_axis": "along c"}, "Au2": {"isomer_shift_mm_per_s": null, "quadrupole_splitting_mm_per_s": -1.13, "Vzz_1e21_V_per_m2": -10.7, "asymmetry": 0.15, "Vzz_axis": "along c"}}}, "structure": {"cell": {"a": 7.029, "c": 3.836}, "sites": [["Hf", "3f", 0.4016, 0, 0], ["Au", "1a", 0, 0, 0], ["Au", "3g", 0.719, 0, 0.5], ["Ge", "2d", "1/3", "2/3", 0.5]], "relaxed_in": "r²SCAN", "starting_structure": "a guess, made by putting other elements into another crystal's structure, and relaxing or resizing it with learned potentials"}, "ground_state": {"method": "r²SCAN", "program": "dft", "energy_above_hull_meV_per_atom": 72, "magnetic_order": "none"}, "notes_on_the_results": {"notes": ["The parameters are for atoms at rest. Velocities are for the γ ray of 77.3 keV. The splitting has the sign of eQVzz, for the ground level's tabulated quadrupole moment Q of +547 mb (Stone, IAEA, INDC(NDS)-0833, 2021). A site's number counts its element's sites in the structure's order.", "At Au1 the isomer shift comes out as +3.66 mm/s.", "At Au1, a coarser mesh of k-points changes the quadrupole splitting by 0.01 mm/s.", "At Au2 the isomer shift comes out as +2.32 mm/s.", "By Löwdin's projections in the DFT code, Au1's d orbitals hold 9.55 electrons, and dxy + dx²−y² − (dxz + dyz)/2 − dz² is −0.06, with z along the axis of Vzz; Au2's d orbitals hold 9.55 electrons, and dxy + dx²−y² − (dxz + dyz)/2 − dz² is −0.04, with z along the axis of Vzz. These counts move charge from anions to cations, so they compare only between sites with like neighbours, and to about 0.03 electron. A positive imbalance makes Vzz more positive, but uneven p orbitals, which aren't counted, often outweigh it.", "The isomer shift is against a source in Pt, from the density at the nucleus by a straight line that is fitted to the measured shifts of 12 sites. It misses those by nearly a fifth of their range, so the shift isn't given as a value."]}, "run_times": {"this_property": ["r²SCAN single point with electric field gradients (9 atoms, 3,024 k-points): 5.9 min on 4 vCPUs (Intel Xeon).", "r²SCAN single point with electric field gradients on a coarser k-mesh as a check (9 atoms, 1,377 k-points): 38 s on 4 vCPUs (AMD EPYC).", "r²SCAN single point (9 atoms, 637 k-points): 96 s on 4 vCPUs (Intel Xeon).", "Together these used 33 vCPU-minutes."]}}